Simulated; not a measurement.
{"formula": "CaLaAgSe2S", "space_group": "Cmcm", "property": "spin–orbit splittings at the band edges", "method": {"name": "r²SCAN with spin–orbit coupling", "program": "dft", "known_error": "In our tests on 11 semiconductors with no atom heavier than tellurium, r²SCAN's split-off energies were typically 5% under the measured ones (in Carrier and Wei, arXiv:cond-mat/0403409), while its gaps are usually too narrow, and its spin splittings have had only one test against measurement (Sakano et al., arXiv:1205.3005)."}, "notes": ["The bands, and so the gap, were made self-consistent with spin–orbit coupling, with no atom moved.", "The crystal has an inversion, which with time reversal keeps every level twofold, so no band's spins are split.", "Coordinates of k are in the reciprocal axes of the conventional cell.", "The remaining notes are on the crystal's structure and ground state.", "r²SCAN+rVV10 puts Cu's and Ag's filled d levels too high, so such a compound's gap is typically 0.6 to 1.1 eV too narrow, and can close."], "structure": {"cell": {"a": 4.146, "b": 13.298, "c": 10.811}, "sites": [["Ag", "4c", 0, 0.4811, 0.25], ["Ca", "4c", 0, 0.7461, 0.25], ["La", "4a", 0, 0, 0], ["Se", "8f", 0, 0.3483, 0.072], ["S", "4c", 0, 0.0948, 0.25]], "relaxed_in": "r²SCAN+rVV10", "starting_structure": "a calculated one from the Open Quantum Materials Database"}, "values": {"r²SCAN_gap_without_the_coupling_eV": 1.82, "r²SCAN_gap_with_the_coupling_eV": 1.8, "valence_top_at": "Γ", "conduction_bottom_at": "zone-boundary point k = (0, 1, 0)", "valence_split_off_energy_eV": 0.16, "valence_spin_splitting_meV": 0, "valence_spin_splitting_coefficient_α_eV_Å": 0, "conduction_spin_splitting_meV": 0, "conduction_spin_splitting_coefficient_α_eV_Å": 0}, "ground_state": {"method": "r²SCAN+rVV10", "program": "dft", "energy_above_hull_meV_per_atom": 96, "magnetic_order": "none"}, "notes_on_the_results": {"notes": ["Without the coupling, the valence edge at Γ has three levels within 212 meV. With it, the second pair of levels there lies 124 meV lower than the first, and the third 278 meV lower. That fits one threefold level which the crystal field has split, with a split-off energy of 163 meV, though the levels' orbitals weren't examined.", "Without the coupling, the conduction edge isn't a threefold level that lies clear of the other bands, so it gets no split-off energy."]}, "run_times": {"this_property": ["r²SCAN single point, 2 runs (12 atoms): 8 s (48 k-points) and 16 s (144 k-points) on 4 vCPUs (AMD EPYC).", "r²SCAN single point with band energies, 2 runs (12 atoms, 48 k-points): 13 s (bands at 16 k-points) and 21 s (bands at 52 k-points) on 4 vCPUs (AMD EPYC).", "r²SCAN+SOC single point with band energies (12 atoms, 48 k-points, with a search for the band edges over many further k-points): 23 s on 16 vCPUs (AMD EPYC).", "Together these used 10 vCPU-minutes."]}}